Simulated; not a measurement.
{"formula": "Ga3Cl7", "space_group": "Pna2_1", "property": "orbital make-up of the electronic states", "method": {"name": "r²SCAN+rVV10, with Löwdin's projections of the states", "program": "our DFT code", "known_error": "In our tests on 61 crystals, our DFT code and VASP agreed within 0.05 eV on a centre and 1 point on a share nine times in ten, but another choice of orbitals often changes a share by 10 to 60% of itself, and typically moves a centre by 0.1 eV, or by 0.3 for an early metal's d and 0.7 for a metal's p."}, "notes": ["Our DFT code projects the states on free atoms' orbitals, made orthogonal by Löwdin's method, and our own script averages over energy, so counts and shares are approximate.", "A shell's centre is the mean energy of the middle 80% of its filled states, over all its element's atoms, and its marks are the means around their 10% and 90% points. Its count includes its share of the bonds, so a formally empty shell has one too.", "Energies are from the valence-band top, and states are counted down to −17 eV. A shell may have gaps between its marks, so its centre is a mean and needn't be a level. Weight in a distant band can pull a mark far out, and the centre too.", "The shares of the highest filled and the lowest empty state are means over any states that are degenerate with them. Those within 0.3 eV can differ, since a flatter band nearby can outweigh that state.", "The rest of the states lies in shells that aren't named, such as most elements' outer s, or in no orbital, as between the atoms.", "The remaining notes are on the crystal's structure and ground state.", "The gap of a halide in r²SCAN+rVV10 is typically 25 to 35% too narrow, by our tests."], "values": {"filled_shells": {"Ga 4s": {"electrons_per_atom": 1.2, "centre_eV": -4.53, "lower_mark_eV": -13.2, "upper_mark_eV": -0.2}, "Ga 4p": {"electrons_per_atom": 1.2, "centre_eV": null, "lower_mark_eV": null, "upper_mark_eV": -1.9}, "Cl 3p": {"electrons_per_atom": 5.4, "centre_eV": -2.05, "lower_mark_eV": -4.4, "upper_mark_eV": -0.9}}, "shares_within_0.3_eV_of_the_valence_band_top_percent": {"Cl 3p": 56, "Ga 4s": 41, "Ga 4p": 2, "the rest": 1}, "shares_within_0.3_eV_of_the_conduction_band_bottom_percent": {"Ga 4s": 34, "Ga 4p": 31, "Cl 3p": 24, "the rest": 12}, "shares_of_the_highest_filled_state_percent": {"Cl 3p": 53, "Ga 4s": 44, "Ga 4p": 2, "the rest": 1}, "shares_of_the_lowest_empty_state_percent": {"Ga 4s": 49, "Cl 3p": 30, "Ga 4p": 9, "the rest": 12}}, "structure": {"cell": {"a": 11.651, "b": 8.67, "c": 10.446}, "sites": [["Ga", "4a", 0.0956, 0.1377, 0], ["Ga", "4a", 0.1151, 0.6217, 0.1088], ["Ga", "4a", 0.1757, 0.0741, 0.3451], ["Cl", "4a", 0.0012, 0.8067, 0.1621], ["Cl", "4a", 0.0177, 0.1797, 0.2801], ["Cl", "4a", 0.0323, 0.4555, 0.9825], ["Cl", "4a", 0.1542, 0.8712, 0.4651], ["Cl", "4a", 0.2064, 0.545, 0.6887], ["Cl", "4a", 0.2161, 0.5235, 0.2586], ["Cl", "4a", 0.2427, 0.7521, 0.978]], "relaxed_in": "r²SCAN+rVV10", "starting_structure": "a calculated one from the Materials Project"}, "ground_state": {"method": "r²SCAN+rVV10", "program": "our DFT code", "energy_above_hull_meV_per_atom": 14, "magnetic_order": "none"}, "notes_on_the_results": {"notes": ["Part of Ga 4p lies far down, among the s bands, which pull its lower mark down to −15.3 eV, and can pull its centre too, which comes out at −6.83 eV, so neither is given as a value."]}, "run_times": {"this_property": ["Our DFT code, r²SCAN+rVV10 single point with density of states (40 atoms, 3×3×3 k-mesh, 210-point k-mesh for the density of states): 6.8 min on 16 vCPUs (Intel Xeon)."]}}